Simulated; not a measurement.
{"title": "CH₃(g) + H* → CH₄(g), at a surface C atom at a step's edge on H-covered 4H-SiC(0001) with bilayer steps", "sort": "abstraction by a radical", "process": "epitaxy on 4H-SiC from the vapour, or its doping, pretreatment or contamination", "equation": "CH₃(g) + H* → CH₄(g)", "surface": "H-covered 4H-SiC(0001) with bilayer steps: the face that ends in Si, with a strip of the top bilayer, four zigzag chains wide, that runs along ⟨11-20⟩ and repeats every eight. The slab is two atomic layers thinner between the strips. The site is at the edge that ends in atoms with one dangling bond each. At the other edge, a top atom of Si is bonded to the lower terrace, and one of C bears two H. The terraces are far narrower than an off-axis wafer's, and only one of the polytype's two sorts of bilayer is on top. Each dangling bond bears H. The site is a surface C atom at a step's edge. In the equation, * marks a group on the surface.", "molecules": ["the methyl radical"], "series": [{"series": "abstraction by a radical, as the face changes (reaction: CH₃(g) + H* → CH₄(g); crystal: 4H-SiC; cover of the other sites: H)", "what_changes": "the face", "here": "(0001) with bilayer steps, at a surface C atom at a step's edge"}, {"series": "abstraction by a radical, as the reaction changes (crystal: 4H-SiC; face: (0001) with bilayer steps; cover of the other sites: H; at a surface C atom at a step's edge)", "what_changes": "the reaction", "here": "CH₃(g) + H* → CH₄(g)"}], "method": {"slab": "The slab has 6 atomic layers, and was built at the bulk's r²SCAN+rVV10 lattice constants. Its lowest two layers are held, as is the underside's ending of H. The top's reconstruction and cover were chosen, and weren't tested against others. For this record DFT relaxed all but the 96 held atoms of the slab's 224 (Si₈₀C₈₀H₆₄), in a periodic cell of 12.30 by 21.30 Å at 90° (2.62 nm²) that is 22.5 Å high.", "dft": "Plane-wave PAW DFT in our DFT code, with a cutoff of 510 eV (around which the plane waves fade out), the single k-point (0.25, 0.25), Gaussian smearing of 0.02 eV and a dipole correction. Each gas is one molecule in a box, at the same cutoff. Structures were converged on r²SCAN+rVV10's own forces, to 0.03 eV/Å unless a doubt says otherwise, by our optimiser, in which a learned potential only chooses the next point. Each energy is then a single point with a search for lower electronic states, magnetic ones included. The values in HSE06-D3(BJ), rev-vdW-DF2, RPBE and ωB97M-V are such single points on r²SCAN+rVV10's structures, and not those methods' own minima or saddles. RPBE has no dispersion term, so can put a state that dispersion binds, as it does a large adsorbed molecule, far too high.", "search": "Paths were searched with the potential PET-MAD (PET-MAD-S 1.6, learned from r²SCAN without spin), with D3(BJ) added. From 1 choice of reacting atoms it relaxed 80 poses with the bonds half made, tried to climb from 9 of them to saddles, and drove the bonds from 10 other starts, and found 10 paths, repeats included. One of the lowest paths was then tried in DFT. Each saddle has a negative curvature in DFT, and was followed down on both sides. A lower path, or another reaction altogether, may exist. Any barrier between the gas and the path's start wasn't searched for in DFT.", "clusters": "A value “on a cluster” is the slab's in ωB97M-V, plus the named method's less ωB97M-V's on C2H13Si3, which is cut from each structure around the reacting atoms, with H on its 7 cut bonds. A gas is its own cluster. Those runs are our DFT code's, all-electron and scalar-relativistic, with the functionals in x2c-TZVPPall with added diffuse functions, and with no counterpoise correction. CCSD(T) is on restricted Hartree–Fock orbitals, with a frozen core and frozen natural orbitals, in x2c-TZVPPall, and MP2 adds the step to x2c-QZVPPall with diffuse functions, without extrapolating. Whatever the cluster leaves out, such as most of a molecule's binding by dispersion, stays the hybrid's. As a test of the cut, the change from r²SCAN+rVV10 to ωB97M-V in the barrier differs by 0.01 eV between cluster and slab, or 3% of that value.", "zero_point_terms": "They are harmonic, from the vibrations of 11 atoms at and around the reacting bonds, with all the others held. Each is for r²SCAN+rVV10's own states, and needn't suit a method whose value is between others.", "warnings": "The optimiser's points go through the program's interface for dynamics, which can warn of a trajectory's energy whenever the search jumps to an unrelated structure. A real change of electronic state at a given structure shows against its single point, and is then listed as a doubt."}, "known_errors": ["This sort of step missed our check against measurements. Against 3 measured activation energies for an H atom to take hydrogen from silicon or diamond, with zero-point terms added and the lowest of our mechanisms for each, r²SCAN+rVV10 was off by 0.15 eV on average (131% of their mean size), and too low in each. Most of that error is diamond's, as silicon has almost no barrier.", "In 94 random steps of this kind, a second search with two to four times the tries found a path more than 0.1 eV lower, or one with no barrier, in 6, where barriers averaged 1.0 eV. Six slower ones hadn't ended, and neither search can find a mechanism that wasn't among its routes.", "On our structures, mostly of non-metals, VASP's single points repeated 133 of r²SCAN+rVV10's barriers to 0.008 eV on average (1% of their mean size), and 159 reaction energies to 0.012 eV (1%). A finer k-mesh moved such values by under 0.01 eV on average (under 1%), and by 0.17 eV at most.", "Energies are electronic ones, extrapolated to no smearing, with no zero-point, thermal or entropy terms and no spin–orbit coupling. They hold for this slab and coverage, and the slab's size wasn't varied for this case."], "reacting_bonds": {"site_and_mechanism": "the radical bonds to the H atom", "bonds_to_form": ["C225–H223"], "bonds_to_break": ["C30–H223"]}, "outcome": "One saddle was found on the path.", "values": [{"quantity": "barrier", "definition": "The energy of the saddle less that of the path's start.", "eV": {"r²SCAN+rVV10": 0.44, "CCSD(T) on a cluster": 0.59, "HSE06-D3(BJ)": 0.45, "rev-vdW-DF2": 0.31, "RPBE": 0.51, "ωB97M-V": 0.6}, "agreement": "The slab's 4 methods with dispersion span 0.29 eV, or 66% of r²SCAN+rVV10's value.", "zero_point_term_to_add_eV": {"r²SCAN+rVV10": -0.05}}, {"quantity": "saddle's energy from the gas", "definition": "The energy of the saddle less that of the reactants apart. It's negative where the saddle lies below the gas's level.", "eV": {"r²SCAN+rVV10": 0.28, "CCSD(T) on a cluster": 0.42, "HSE06-D3(BJ)": 0.26, "rev-vdW-DF2": 0.14, "RPBE": 0.55, "ωB97M-V": 0.42}, "agreement": "The slab's 4 methods with dispersion agree on the sign, and span 0.28 eV, or 100% of r²SCAN+rVV10's value. RPBE, without dispersion, has the same sign as r²SCAN+rVV10.", "zero_point_term_to_add_eV": {"r²SCAN+rVV10": -0.01}}, {"quantity": "reverse barrier", "definition": "The energy of the saddle less that of the path's end.", "eV": {"r²SCAN+rVV10": 0.68, "CCSD(T) on a cluster": 0.76, "HSE06-D3(BJ)": 0.7, "rev-vdW-DF2": 0.65, "RPBE": 0.88, "ωB97M-V": 0.79}, "agreement": "The slab's 4 methods with dispersion span 0.14 eV, or 21% of r²SCAN+rVV10's value.", "zero_point_term_to_add_eV": {"r²SCAN+rVV10": -0.13}}, {"quantity": "largest rise", "definition": "Each method's own largest rise from one state to a later one, between the reactants and the products, among the states that it calculated. In r²SCAN+rVV10 it's from the path's start to the saddle.", "eV": {"r²SCAN+rVV10": 0.44, "CCSD(T) on a cluster": 0.59, "HSE06-D3(BJ)": 0.45, "rev-vdW-DF2": 0.31, "RPBE": 0.55, "ωB97M-V": 0.6}, "agreement": "The slab's 4 methods with dispersion span 0.29 eV, or 66% of r²SCAN+rVV10's value.", "zero_point_term_to_add_eV": {"r²SCAN+rVV10": -0.05}}, {"quantity": "adsorption energy", "definition": "The energy of the path's start less that of the reactants apart. It's negative where the gas binds, before it reacts. Only places near the reacting sites were searched.", "eV": {"r²SCAN+rVV10": -0.16, "CCSD(T) on a cluster": -0.17, "HSE06-D3(BJ)": -0.19, "rev-vdW-DF2": -0.17, "RPBE": 0.04, "ωB97M-V": -0.18}, "agreement": "The slab's 4 methods with dispersion agree on the sign, and span 0.03 eV, or 19% of r²SCAN+rVV10's value. RPBE, without dispersion, has the opposite sign to r²SCAN+rVV10.", "zero_point_term_to_add_eV": {"r²SCAN+rVV10": 0.04}}, {"quantity": "reaction energy", "definition": "The energy of the products apart less that of the reactants apart. It's negative where the step releases energy. The surface after was relaxed from this path's end, and may not be in its lowest form.", "eV": {"r²SCAN+rVV10": -0.26, "CCSD(T) on a cluster": -0.18, "HSE06-D3(BJ)": -0.26, "rev-vdW-DF2": -0.36, "RPBE": -0.41, "ωB97M-V": -0.2}, "agreement": "The slab's 4 methods with dispersion agree on the sign, and span 0.16 eV, or 62% of r²SCAN+rVV10's value. RPBE, without dispersion, has the same sign as r²SCAN+rVV10.", "zero_point_term_to_add_eV": {"r²SCAN+rVV10": 0.1}}, {"quantity": "reaction energy before anything leaves", "definition": "The energy of the path's end less that of the reactants apart.", "eV": {"r²SCAN+rVV10": -0.4, "CCSD(T) on a cluster": -0.34, "HSE06-D3(BJ)": -0.44, "rev-vdW-DF2": -0.5, "RPBE": -0.33, "ωB97M-V": -0.37}, "agreement": "The slab's 4 methods with dispersion agree on the sign, and span 0.13 eV, or 32% of r²SCAN+rVV10's value. RPBE, without dispersion, has the same sign as r²SCAN+rVV10.", "zero_point_term_to_add_eV": {"r²SCAN+rVV10": 0.12}}, {"quantity": "desorption energy of what leaves", "definition": "The energy of the products apart less that of the path's end. It includes the surface's relaxation afterwards, and no barrier to it was searched for.", "eV": {"r²SCAN+rVV10": 0.14, "CCSD(T) on a cluster": 0.16, "HSE06-D3(BJ)": 0.18, "rev-vdW-DF2": 0.15, "RPBE": -0.07, "ωB97M-V": 0.17}, "agreement": "The slab's 4 methods with dispersion agree on the sign, and span 0.04 eV, or 29% of r²SCAN+rVV10's value. RPBE, without dispersion, has the opposite sign to r²SCAN+rVV10.", "zero_point_term_to_add_eV": {"r²SCAN+rVV10": -0.02}}], "rate_constants": {"about": "log₁₀ of rates in s⁻¹ over one saddle at one site, by harmonic transition-state theory. Each takes its method's energies, and r²SCAN+rVV10's quantum vibrations of the atoms that the zero-point terms cover, with those under 50 cm⁻¹ raised to that. The spread is that of the methods with dispersion. It isn't the whole error, since tunnelling, other paths, anharmonic motion and the other atoms' entropy are left out. None is given where a barrier is too low for the theory, or from a molecule that the method binds by under 3kT. They haven't been checked against measurements, and aren't rates of growth or etching.", "tables": [{"of": "From the gas over the saddle. It's for a free site and an ideal gas at 1 Torr, and holds while adsorbed molecules mostly desorb again. None is given where they would mostly fill the site.", "rates": [{"celsius": 1100, "log10_per_second": {"r²SCAN+rVV10": 2.6, "CCSD(T) on a cluster": 2.1, "HSE06-D3(BJ)": 2.7, "rev-vdW-DF2": 3.1, "RPBE": 1.6, "ωB97M-V": 2.1}, "spread_in_decades": 1.0}, {"celsius": 1350, "log10_per_second": {"r²SCAN+rVV10": 2.9, "CCSD(T) on a cluster": 2.5, "HSE06-D3(BJ)": 3.0, "rev-vdW-DF2": 3.3, "RPBE": 2.1, "ωB97M-V": 2.5}, "spread_in_decades": 0.8}, {"celsius": 1600, "log10_per_second": {"r²SCAN+rVV10": 3.1, "CCSD(T) on a cluster": 2.8, "HSE06-D3(BJ)": 3.2, "rev-vdW-DF2": 3.5, "RPBE": 2.4, "ωB97M-V": 2.8}, "spread_in_decades": 0.7}]}]}, "notes": ["In the potential, 10 of the 10 paths that were found reached the product with no saddle."], "states": {"about": "All of these are r²SCAN+rVV10's, unless a key names another method. An atom's number is its place in the cell, and a bonded neighbour is any atom within about 1.3 times the sum of the covalent radii, which at a saddle can be a mere contact. Energies count from the surface before the step, with any arriving gas far away. An imaginary wavenumber is from DFT's curvature along a direction that the optimiser's model gave, so its size is a lower limit. Stiff vibrations are the harmonic ones above 1300 cm⁻¹, of the atoms around the reacting bonds alone. Bader's charges are left out where their basins were doubtful, and on a slab with covalent bonds between like atoms, where their signs can mislead. Löwdin's are on another scale, and are too positive by the electrons that their orbitals miss, as their mean shows. Atoms' moments are Hirshfeld's. A slab's gap and edges are those of the whole thin slab at its k-points, surface states and underside included, so they aren't the material's own. Those points omit Γ, so they can overstate even the slab's gap, and serve only to compare states. Where a molecule has no bound empty level, its LUMO is a state of its box. The dipole is the whole cell's, and is positive where its positive end is on top.", "in_order": [{"state": "the surface before the step", "is": "a minimum", "lengths_Å": {"C30–H223": 1.1}, "stiff_vibrations_per_cm": [2171, 2179, 3015], "bonded_neighbours_Å": {"C30": "H223 1.10, Si15 1.87, Si14 1.87, Si46 1.88", "H223": "C30 1.10"}, "loewdin_charges_e": {"C30": -0.95, "H223": 0.21, "mean of all atoms": 0.04}, "gap_eV": {"r²SCAN+rVV10": 3.36, "HSE06-D3(BJ)": 3.98}, "band_edges_from_the_vacuum_eV": {"r²SCAN+rVV10": {"highest_filled": -5.94, "lowest_empty": -2.58}, "HSE06-D3(BJ)": {"highest_filled": -6.33, "lowest_empty": -2.34}}, "dipole_e_Å": -2.38}, {"state": "the arriving gas", "is": "a molecule of CH₃", "stiff_vibrations_per_cm": [1402, 1403, 3114, 3293, 3294], "bonded_neighbours_Å": {"C225": "H228 1.08, H227 1.08, H226 1.08"}, "loewdin_charges_e": {"C225": -0.48, "mean of all atoms": 0.04}, "moments_muB": {"molecule": 1.0, "C225": 0.82}, "homo_lumo_gap_eV": {"r²SCAN+rVV10": 3.84, "HSE06-D3(BJ)": 4.4}}, {"state": "the path's start", "is": "a minimum", "energy_eV": -0.16, "lengths_Å": {"C225–H223": 2.55, "C30–H223": 1.1}, "stiff_vibrations_per_cm": [1399, 1400, 2166, 2175, 2977, 3100, 3279, 3282], "bonded_neighbours_Å": {"C30": "H223 1.10, Si15 1.87, Si14 1.87, Si46 1.87", "H223": "C30 1.10", "C225": "H227 1.08, H228 1.08, H226 1.08"}, "loewdin_charges_e": {"C30": -0.94, "H223": 0.21, "C225": -0.48, "mean of all atoms": 0.04}, "moments_muB": {"cell": 1.0, "C225": 0.78}, "gap_eV": {"r²SCAN+rVV10": 3.24, "HSE06-D3(BJ)": 3.82}, "dipole_e_Å": -2.35}, {"state": "the saddle", "is": "a saddle", "energy_eV": 0.28, "lengths_Å": {"C225–H223": 1.41, "C30–H223": 1.32}, "angles_deg": {"C30–H223–C225": 164}, "imaginary_wavenumber_per_cm": 1544, "stiff_vibrations_per_cm": [1417, 1420, 2166, 2174, 3064, 3203, 3221], "bonded_neighbours_Å": {"C30": "H223 1.32, Si15 1.86, Si14 1.86, Si46 1.87", "H223": "C30 1.32", "C225": "H227 1.08, H228 1.09, H226 1.09"}, "loewdin_charges_e": {"C30": -0.87, "H223": 0.18, "C225": -0.53, "mean of all atoms": 0.04}, "moments_muB": {"cell": 1.0, "C225": 0.44, "C30": 0.28}, "gap_eV": {"r²SCAN+rVV10": 1.91, "HSE06-D3(BJ)": 2.62}, "dipole_e_Å": -2.32}, {"state": "the path's end", "is": "a minimum", "energy_eV": -0.4, "lengths_Å": {"C225–H223": 1.09, "C30–H223": 2.61}, "bonded_neighbours_Å": {"C30": "Si46 1.85, Si15 1.85, Si14 1.85", "H223": "C225 1.09", "C225": "H228 1.09, H227 1.09, H226 1.09, H223 1.09"}, "loewdin_charges_e": {"C30": -0.78, "H223": 0.18, "C225": -0.64, "mean of all atoms": 0.04}, "moments_muB": {"cell": 1.0, "C30": 0.6}, "gap_eV": {"r²SCAN+rVV10": 1.69, "HSE06-D3(BJ)": 2.38}, "dipole_e_Å": -2.38}, {"state": "the surface after the step", "is": "a minimum", "stiff_vibrations_per_cm": [2178, 2186], "bonded_neighbours_Å": {"C30": "Si14 1.85, Si15 1.85, Si46 1.85"}, "loewdin_charges_e": {"C30": -0.78, "mean of all atoms": 0.04}, "moments_muB": {"cell": 1.0, "C30": 0.61}, "gap_eV": {"r²SCAN+rVV10": 1.69, "HSE06-D3(BJ)": 2.38}, "band_edges_from_the_vacuum_eV": {"r²SCAN+rVV10": {"highest_filled": -5.94, "lowest_empty": -4.25}, "HSE06-D3(BJ)": {"highest_filled": -6.32, "lowest_empty": -3.94}}, "dipole_e_Å": -2.4}, {"state": "the leaving gas", "is": "a molecule of CH₄", "lengths_Å": {"C225–H223": 1.09}, "bonded_neighbours_Å": {"H223": "C225 1.09", "C225": "H228 1.09, H223 1.09, H227 1.09, H226 1.09"}, "loewdin_charges_e": {"H223": 0.21, "C225": -0.65, "mean of all atoms": 0.04}, "homo_lumo_gap_eV": {"r²SCAN+rVV10": 9.74, "HSE06-D3(BJ)": 10.18}}]}, "structures": {"about": "Positions in Å of the reacting groups and the atoms that hold them, with the vacuum along +z. The slab is periodic in its plane, so two bonded atoms may be printed a cell apart. The minima and saddles are r²SCAN+rVV10's.", "the path's start": "Si14 3.08 8.77 12.75; Si15 6.15 8.77 12.75; C30 4.61 9.63 12.11; Si46 4.61 9.74 10.24; H223 4.61 10.65 12.55; C225 4.40 12.20 14.56; H226 3.33 12.08 14.64; H227 4.81 13.05 14.04; H228 5.05 11.50 15.07", "the saddle": "Si14 3.07 8.76 12.75; Si15 6.15 8.76 12.75; C30 4.61 9.61 12.12; Si46 4.61 9.76 10.26; H223 4.58 10.72 12.84; C225 4.50 11.65 13.90; H226 3.45 11.64 14.16; H227 4.85 12.58 13.47; H228 5.15 11.20 14.64", "the path's end": "Si14 3.06 8.78 12.76; Si15 6.16 8.78 12.76; C30 4.61 9.50 12.06; Si46 4.61 9.75 10.23; H223 4.53 11.52 13.70; C225 4.43 12.23 14.53; H226 3.40 12.26 14.85; H227 4.75 13.21 14.18; H228 5.06 11.91 15.36"}, "run_times": ["relaxations with the learned potential PET-MAD and D3(BJ) (224 atoms): 48 s on 8 vCPUs (AMD EPYC).", "search for the step's paths with the learned potential PET-MAD and D3(BJ) (228 atoms): 1,050 s on 16 vCPUs (Intel Xeon).", "r²SCAN+rVV10 relaxation in our DFT code, with the learned potential PET-MAD choosing the steps, 2 runs (223 to 224 atoms): 59 to 273 s each on 16 vCPUs (AMD EPYC).", "r²SCAN+rVV10 single point in our DFT code, with a search for lower electronic states, 5 runs (223 to 228 atoms): 127 to 245 s each on 16 vCPUs (AMD EPYC).", "r²SCAN+rVV10 relaxation of a molecule in our DFT code, with the learned potential PET-MAD choosing the steps, 2 runs (4 to 5 atoms): 27 to 38 s each on 8 vCPUs (AMD EPYC).", "r²SCAN+rVV10 single point of a molecule in our DFT code, with a search for lower electronic states, 2 runs (4 to 5 atoms): 19 to 26 s each on 8 vCPUs (AMD EPYC).", "r²SCAN+rVV10 search for saddles and their ends in our DFT code, with the learned potential PET-MAD choosing the steps (228 atoms): 2,121 s on 16 vCPUs (AMD EPYC).", "rev-vdW-DF2 single point of a molecule in our DFT code, with a search for lower electronic states, 2 runs (4 to 5 atoms): 11 to 12 s each on 8 vCPUs (AMD EPYC).", "RPBE single point of a molecule in our DFT code, with a search for lower electronic states, 2 runs (4 to 5 atoms): 7 to 8 s each on 8 vCPUs (AMD EPYC).", "HSE06-D3(BJ) single point of a molecule in our DFT code, with a search for lower electronic states, 2 runs (4 to 5 atoms): 12 to 17 s each on 8 vCPUs (AMD EPYC).", "ωB97M-V single point of a molecule in our DFT code, with a search for lower electronic states, 2 runs (4 to 5 atoms): 27 to 30 s each on 8 vCPUs (AMD EPYC).", "rev-vdW-DF2 single point in our DFT code, with a search for lower electronic states (224 atoms): 98 s on 16 vCPUs (AMD EPYC).", "RPBE single point in our DFT code, with a search for lower electronic states (224 atoms): 62 s on 16 vCPUs (AMD EPYC).", "HSE06-D3(BJ) single point in our DFT code, with a search for lower electronic states (224 atoms): 30 s on one H200.", "ωB97M-V single point in our DFT code, with a search for lower electronic states (224 atoms): 82 s on one H200.", "rev-vdW-DF2 single points on 4 structures in our DFT code, with a search for lower electronic states (228 atoms): 465 s on 16 vCPUs (AMD EPYC).", "RPBE single points on 4 structures in our DFT code, with a search for lower electronic states (228 atoms): 388 s on 16 vCPUs (AMD EPYC).", "HSE06-D3(BJ) single points on 4 structures in our DFT code, with a search for lower electronic states (228 atoms): 86 s on one H200.", "ωB97M-V single points on 4 structures in our DFT code, with a search for lower electronic states (228 atoms): 349 s on one H200.", "r²SCAN+rVV10 force constants by finite differences in our DFT code, 5 runs (223 to 228 atoms): 519 to 2,993 s each on 16 vCPUs (AMD EPYC, Intel Xeon).", "r²SCAN+rVV10 force constants by finite differences in our DFT code, 2 runs (4 to 5 atoms): 51 to 78 s each on 8 vCPUs (AMD EPYC).", "single points of a molecule or a capped cluster in HSE06-D3(BJ), ωB97M-V, r²SCAN+rVV10, in a triple-zeta basis, in our DFT code, 7 runs (4 to 18 atoms): 3 to 20 s each on 8 vCPUs (AMD EPYC).", "CCSD(T) of a molecule or a capped cluster in a triple-zeta basis, with MP2 in a quadruple-zeta one, in our DFT code, 7 runs (4 to 18 atoms): 3 to 409 s each on 8 vCPUs (AMD EPYC)."]}